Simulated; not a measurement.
{"molecule": "O2", "what": "The cross section and rate for the ionisation of oxygen by electrons, with its polarisability, in the gas", "formula": "O2", "smiles": "[O][O]", "about": "Each species is calculated as one molecule in vacuum, in its lowest form found. Molecules are chosen to fill series, and some have never been made.", "series": ["The ions of the elements' diatomic molecules, in the gas"], "method": {"structure": "The lowest form found of the neutral, a triplet, from starts that the learned potential OrbMol-v2 proposed. It was relaxed in ωB97X-D3(BJ), in PySCF.", "cross_section": "The binary-encounter-Bethe (BEB) model of Kim and Rudd (Phys. Rev. A 50, 3954), a formula with no fitted constant, on the binding and kinetic energies of Hartree–Fock orbitals from PySCF 2.15.1. Those are in def2-TZVP. The level with the largest share (100%) of the orbital that ωB97X-D3(BJ)'s ion lacks is moved to ωB97M-V's vertical ionisation energy, as is any that lies above that, and the others keep Hartree–Fock's energies, which are often too deep. The rates depend strongly on those levels, so they're rougher than the peak. It's the total over all the ions that a collision gives, but leaves out excitation followed by autoionisation. Orbitals of like energies are listed together.", "on_G₀W₀'s_levels": "The same sum, on ωB97X-D3(BJ)'s orbitals in that basis, with their binding energies from PySCF's G₀W₀ (density-fitted, by analytic continuation), and with no level moved. Each estimates a band of the photoelectron spectrum, without spin–orbit coupling, though beyond about 20 eV a real band often breaks up into satellites. Levels that DFT puts deeper than 40 eV only keep DFT's energies, and are marked so. A level's make-up is Löwdin's, in the free atoms' orbitals. Each spin has levels of its own, which only roughly stand for the ion's multiplets.", "dipole_and_polarisability": "ωB97M-V without its VV10 term, in PySCF, with all electrons in x2c-TZVPPall and diffuse functions. The polarisability is the electronic part alone, from the dipole in small static fields."}, "checks_against_measurements": ["On 13 measured peak cross sections of main-group molecules (etchants, CO2 and halides of Si, Ga, Ge and Sn), BEB on Hartree–Fock's levels is off by a mean of 1.54 Å² (20.6%), and it misses the limits that were set beforehand (20% in values, 50% in their differences, and 85% of those with the right sign). Its mean signed error is -9.8%, and its largest is 3.71 Å². Its differences between related molecules are 38% off, and 10 of the 11 that are clearly not zero have the right sign. On those 13, BEB on G₀W₀'s levels is off by 22.7%, and misses the limits too. On 7 more (alcohols, oxides of nitrogen and C2H2), which are too few to judge, the two are off by 12.5% and 20.6%, or 16.1% and 19.5% with a rough value for SiMe4.", "The rates, and the cross sections away from the peak, aren't checked.", "On 240 measured photoelectron bands up to 20 eV, of 50 small closed-shell molecules with no metal (matched in order), G₀W₀ is off by a mean of 0.24 eV (1.6%) and at most 1.0 eV, which passes the limit of 3% that was set beforehand. On 58 measured first bands of closed shells, many with heavy atoms, G₀W₀ is off by a mean of 0.15 eV (1.3%) and at most 0.5 eV, which passes the limit of 3% that was set beforehand. Radicals' aren't checked.", "On 16 measured polarisabilities (of hydrides, halides, three metallocenes and OsO4), ωB97M-V is off by a mean of 0.31 Å³ (3.6%), which passes the limit of 6% that was set beforehand, as do its trends. It had no case like this one, so this counts as unchecked."], "doubts": ["Some of these results are doubtful; see the notes after them."], "vertical_ionisation_energy_eV": {"ωB97M-V": 12.68, "PBE0-D3(BJ)": 12.87, "r²SCAN-D4": 12.79, "B2GP-PLYP-D3(BJ)": 12.38, "CCSD(T)": 12.27}, "Hartree–Fock_orbitals_[binding_eV,kinetic_eV,electrons]": [[15.1, 84.1, 2, "moved to the ionisation energy"], [15.8, 52.9, 2], [19.2, 70.9, 1], [20.9, 73.8, 1], [23.1, 66.7, 2], [26.9, 85.9, 1], [32.7, 94.5, 1], [43.4, 75.8, 1], [46.9, 81.7, 1], [563.9, 794.7, 4]], "BEB_cross_section_Å²": {"15 eV": 0.0934, "20 eV": 0.43, "30 eV": 1.19, "50 eV": 2.1, "70 eV": 2.49, "100 eV": 2.66, "200 eV": 2.42, "500 eV": 1.58, "1000 eV": 1.0}, "its_peak": {"eV": 109, "Å²": 2.67}, "BEB_rate_coefficient_for_Maxwellian_electrons_m³_per_s": {"kT = 2 eV": {"value": 1.3e-17, "with_the_methods'_highest_and_lowest_ionisation_energies": [1.2e-17, 1.7e-17]}, "kT = 3 eV": {"value": 1.7e-16, "with_the_methods'_highest_and_lowest_ionisation_energies": [1.6e-16, 2e-16]}, "kT = 5 eV": {"value": 1.6e-15, "with_the_methods'_highest_and_lowest_ionisation_energies": [1.6e-15, 1.7e-15]}, "kT = 10 eV": {"value": 1.2e-14, "with_the_methods'_highest_and_lowest_ionisation_energies": [1.1e-14, 1.2e-14]}}, "on_G₀W₀'s_levels": {"G₀W₀_levels_[binding_eV,kinetic_eV,electrons,make-up]": [[12.5, 83.4, 2, "100% O 2p"], [16.8, 58.6, 2, "99% O 2p"], [18.2, 72.8, 1, "74% O 2p, 23% O 2s"], [19.5, 64.8, 2, "98% O 2p"], [19.6, 75.0, 1, "76% O 2p, 21% O 2s"], [24.5, 89.8, 1, "76% O 2s, 24% O 2p"], [27.4, 94.2, 1, "78% O 2s, 21% O 2p"], [37.8, 78.6, 1, "76% O 2s, 22% O 2p"], [39.2, 81.5, 1, "79% O 2s, 20% O 2p"], [526.8, 793.9, 4, "100% O 1s", "DFT's"]], "BEB_cross_section_Å²": {"15 eV": 0.104, "20 eV": 0.416, "30 eV": 1.28, "50 eV": 2.27, "70 eV": 2.68, "100 eV": 2.86, "200 eV": 2.59, "500 eV": 1.69, "1000 eV": 1.07}, "its_peak": {"eV": 108, "Å²": 2.86}, "BEB_rate_coefficient_for_Maxwellian_electrons_m³_per_s": {"kT = 2 eV": 1.4e-17, "kT = 3 eV": 1.7e-16, "kT = 5 eV": 1.7e-15, "kT = 10 eV": 1.2e-14}, "agreement": "Its first level, at 12.52 eV, is 1% below ωB97M-V's vertical ionisation energy without its spin–orbit shift. Its peak is 7% above that on Hartree–Fock's levels, and its rate at kT = 3 eV is 2% above theirs."}, "in_ωB97M-V": {"dipole_moment_D": 0.0, "mean_polarisability_Å³": 1.56}, "atoms_in_ωB97X-D3(BJ)_Å": "O 0.000 0.000 0.000; O -1.173 -0.231 0.057", "notes_on_the_results": {"doubts": ["ωB97M-V is 0.42 eV from CCSD(T) for the vertical ionisation energy, so the main value is unsure."]}, "run_times": ["ωB97X-D3(BJ) relaxations of a neutral species, with its vibrations, and its single points in four functionals and with spin–orbit coupling, and its ions at that structure, its Hartree–Fock orbitals and its dipole in small fields, in PySCF (2 atoms): 37 s on 4 vCPUs (AMD EPYC).", "ωB97X-D3(BJ) single points of a neutral and its cation, with the neutral's Hartree–Fock orbitals and G0W0 levels, in PySCF (2 atoms): 10 s on 4 vCPUs (AMD EPYC)."]}